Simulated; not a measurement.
{"formula": "AgInTeS", "space_group": "I2_12_12_1", "property": "relaxed structure and formation energy", "method": {"name": "r²SCAN+rVV10", "program": "dft", "known_error": "On compounds with a large volume per atom in our tests, it missed measured formation enthalpies by 0.06 eV per atom and volumes by 1.7% on average. Its competing phases and elements may have used one too. Put on one zero, their energies agreed within 0.13 meV per atom in nine of ten, but about one magnetic run in fifty ended in another state."}, "notes": ["A learned potential took the relaxation's first steps, and DFT finished it. No distortion of lower symmetry was looked for, except any that an order of spins or orbitals brings, so the crystal may be unstable against one.", "The values with spin–orbit coupling rest on a further run, with no atom moved. All the others leave it out.", "The hull is built from a list of measured and predicted phases of these elements, in the same method. Most of those were relaxed by a learned potential and then loosely by DFT, which in a few left the potential's cell as it was.", "In our tests the cohesive energies of 22 transition metals missed by 0.4 eV per atom on average, and a compound carries its elements' errors in proportion.", "The formation energy is relative to fcc Ag, fcc In, trigonal Te and orthorhombic S₈.", "Our list of phases has no other structure of this formula, so none was compared.", "r²SCAN+rVV10 puts Cu's and Ag's filled d levels too high, so such a compound's gap is typically 0.6 to 1.1 eV too narrow, and can close.", "With spin–orbit coupling a gap in r²SCAN+rVV10 is usually too narrow, so it needn't be nearer the real one than the gap without."], "values": {"formation_energy_eV_per_atom": -0.412, "energy_above_hull_meV_per_atom": 44, "cohesive_energy_eV_per_atom": 3.26, "band_gap_eV": 0.72, "gap_is_direct": true, "least_direct_gap_eV": 0.72, "density_g_per_cm3": 5.59, "volume_Å3_per_atom": 28.39, "magnetic_order": "none", "formation_energy_with_spin_orbit_eV_per_atom": -0.409, "band_gap_with_spin_orbit_eV": 0.6, "least_direct_gap_with_spin_orbit_eV": 0.6, "dimensions_of_bonding": 3, "is_polar": false, "nearest_neighbours_Å": {"In–S": 2.51, "Ag–S": 2.55, "In–Te": 2.76}, "neighbours": {"Ag": "2 S at 2.55 Å (129° apart) and 2 Te at 2.81 Å [AgS₂Te₂, with angles of 96, 101, 113 and 129°]", "In": "2 S at 2.51 Å and 2 Te at 2.76 Å [InS₂Te₂ tetrahedron]", "Te": "2 In at 2.76 Å and 2 Ag at 2.81 Å", "S": "2 In at 2.51 Å and 2 Ag at 2.55 Å"}, "shortest_distances_of_other_pairs_Å": {"Ag–Ag": 3.74}, "lowest_mixture_of_other_formulas": [{"formula": "AgIn5S8", "space_group": "F-43m", "share_of_atoms": 0.438, "formation_energy_eV_per_atom": -0.731, "structure_is_from": "the Materials Project"}, {"formula": "AgInTe2", "space_group": "I-42d", "share_of_atoms": 0.375, "formation_energy_eV_per_atom": -0.325, "structure_is_from": "the Materials Project"}, {"formula": "Ag2Te", "space_group": "P2_1/c", "share_of_atoms": 0.188, "formation_energy_eV_per_atom": -0.081, "structure_is_from": "the Materials Project"}], "energy_above_that_mixture_meV_per_atom": 44}, "structure": {"cell": {"a": 6.017, "b": 6.318, "c": 11.949}, "sites": [["Ag", "4c", 0, 0.25, 0.0927], ["In", "4c", 0, 0.25, 0.6194], ["Te", "4a", 0.7733, 0, 0.25], ["S", "4b", 0.25, 0.975, 0]], "relaxed_in": "r²SCAN+rVV10", "before_relaxation": {"source": "a calculated one, made by putting other elements into a structure from the Materials Project or the Crystallography Open Database and relaxing it with the learned potential PET-OMat", "space_group": "I2_12_12_1", "cell": {"a": 6.147, "b": 6.335, "c": 12.206}, "sites": [["Ag", "4c", 0, 0.25, 0.0988], ["In", "4c", 0, 0.25, 0.6167], ["Te", "4a", 0.7697, 0, 0.25], ["S", "4b", 0.25, 0.9806, 0]]}}, "notes_on_the_results": {"notes": ["Through its 2 Te and 2 S, Ag shares corners with 4 Ag (Ag–S/Te–Ag 94 to 122°) and 8 In. Through its 2 Te and 2 S, In shares corners with 8 Ag and 4 In (In–S/Te–In 107 to 111°).", "No moments survive from a start with parallel spins.", "The band gap is direct, at Γ."]}, "run_times": {"relaxation_and_ground_state": ["r²SCAN+rVV10 single point, 4 runs (8 atoms): from 13 s (48 k-points, spin-polarised) to 18 s (6×6×6 k-mesh) on 4 vCPUs (AMD EPYC), summing to 60 s.", "r²SCAN+rVV10 relaxation (8 atoms, 75 k-points, 7 steps): 23 s on 4 vCPUs (AMD EPYC).", "r²SCAN+rVV10 single point with band energies (8 atoms, 5×5×5 k-mesh, bands at 102 k-points): 12 s on 16 vCPUs (AMD EPYC).", "r²SCAN+rVV10 single point with band energies (8 atoms, 5×5×5 k-mesh, bands at 4 k-points): 15 s on 4 vCPUs (AMD EPYC).", "r²SCAN+rVV10+SOC single point with band energies, 2 runs (8 atoms, 72 k-points): 8 s (bands at 7 k-points) and 13 s (with a search for the band edges over many further k-points) on 16 vCPUs (AMD EPYC).", "Together these used 15 vCPU-minutes."]}}